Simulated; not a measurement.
{"formula": "Pr2Rh3Si", "space_group": "R-3m", "property": "Bader charges", "method": {"name": "r²SCAN, with Bader's analysis of the density", "program": "our DFT code", "known_error": "In our tests on ten compounds of lanthanides with 4f in the core, our DFT code's charge on the lanthanide was 0.03 to 0.08 e higher than VASP's, and no other element's differed by more."}, "notes": ["A Bader charge is not an oxidation state: in a salt it's usually smaller, and in an alloy it also counts how the atoms share the space.", "Our own script averages the atoms' charges, and gives any maximum of the density on a bond between two like atoms of a non-metal or metalloid to those atoms.", "Electrons between the atoms, as in an electride, count as an atom's unless the density has a maximum there.", "The remaining notes are on the crystal's structure and ground state.", "Pr is calculated as trivalent, with its 4f electrons held in the core, so their moment and levels are left out. Its PAW file is pslibrary's, regenerated with an added f projector that was set by agreement with VASP."], "values": {"mean_charges_e": {"Pr": 1.38, "Rh": -0.91, "Si": -0.05}, "mean_basin_volumes_Å3": {"Pr": 18.5, "Rh": 19.3, "Si": 15.3}}, "structure": {"cell": {"a": 5.667, "c": 11.876}, "sites": [["Pr", "6c", 0, 0, 0.3711], ["Rh", "9d", 0.5, 0, 0.5], ["Si", "3a", 0, 0, 0]], "relaxed_in": "r²SCAN", "starting_structure": "a calculated one from the Materials Project"}, "ground_state": {"method": "r²SCAN", "program": "our DFT code", "energy_above_hull_meV_per_atom": 58, "magnetic_order_without_4f_moments": "none"}, "run_times": {"this_property": ["Our DFT code, r²SCAN single point with Bader charges (6 atoms, 10×10×10 k-mesh): 26 s on 4 vCPUs (AMD EPYC)."]}}